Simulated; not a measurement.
{"formula": "PtAuSbO6", "space_group": "C2/c", "property": "band gap under pressure", "method": {"name": "r²SCAN, from cells of slightly less and more volume with the shape and atoms relaxed, at 0 K", "program": "dft", "known_error": "In our tests of r²SCAN on nine mostly stiff crystals without moments, the gap's dE/d ln V was on average 1.0 eV from the measured one and its dE/dP 7 meV per GPa, though a soft crystal's error per GPa can be many times that."}, "notes": ["The slopes leave out spin–orbit coupling, which can change them."], "caution": "Some of these results are doubtful; see the notes after them.", "values": {"gap_slope_with_pressure_meV_per_GPa": 9.7, "gap_slope_with_log_volume_eV": -0.91, "least_direct_gap_slope_with_log_volume_eV": -0.92, "hydrostatic_bulk_modulus_GPa": 94.6}, "structure": {"cell": {"a": 5.556, "b": 8.624, "c": 9.602, "beta": 103.13}, "sites": [["Pt", "4e", 0, 0.3293, 0.25], ["Au", "4a", 0, 0, 0], ["Sb", "4e", 0, 0.6671, 0.25], ["O", "8f", 0.0946, 0.4975, 0.1378], ["O", "8f", 0.1507, 0.1763, 0.6361], ["O", "8f", 0.1521, 0.179, 0.1274]], "relaxed_in": "r²SCAN", "starting_structure": "a calculated one from the Alexandria database"}, "ground_state": {"method": "r²SCAN", "program": "dft", "energy_above_hull_meV_per_atom": 58, "band_gap_eV": 0.29, "band_gap_with_spin_orbit_eV": 0.35, "magnetic_order": "none"}, "notes_on_the_results": {"notes": ["With 1% less and more volume (steps of 0.01 in ln V), and the shape and atoms relaxed, the pressure changes by +0.98 and −0.91 GPa, which is a bulk modulus of 94.6 GPa. Each 1% of volume changes a by 0.30%, b by 0.03% and c by 0.88%, and the angles too.", "The r²SCAN gap changes by +10 meV when squeezed and by −9 meV when stretched, so dE/d ln V is −0.91 eV and dE/dP is 9.7 meV per GPa.", "The least direct gap changes by +10 meV when squeezed and by −9 meV when stretched, so its dE/d ln V is −0.92 eV and its dE/dP is 9.7 meV per GPa.", "A slope of under 1 eV in the volume is within the method's error, so even its sign is unsure.", "The remaining notes are on the crystal's structure and ground state.", "The crystal's relaxation began in space group P-31c with 18 atoms in the primitive cell, and didn't keep that symmetry.", "In r²SCAN, a gap as narrow as this crystal's is often half the real one, or less."]}, "run_times": {"this_property": ["r²SCAN relaxation in a fixed cell, 7 runs (18 atoms, 180 k-points): from 35 s (1 step) to 4.3 min (6 steps) on 4 vCPUs (Intel Xeon), summing to 15 min.", "r²SCAN single point with band energies, 3 runs (18 atoms, 147 k-points, bands at 194 k-points): 1.7 to 2.2 min each on 4 vCPUs (Intel Xeon), summing to 6.1 min.", "Together these used 85 vCPU-minutes."]}}